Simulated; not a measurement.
{"formula": "CsAuCl3", "space_group": "I4/mmm", "property": "the gap's shift by zero-point motion and by warming, and its slope", "method": {"name": "the gap with temperature, starting from the crystal as relaxed in r²SCAN+rVV10", "program": "VASP 6.6.1; our DFT code; the learned potential PET-OMAD; the learned potential PET-MAD", "settings": {"functional": "r2SCAN"}, "run_in": "r²SCAN", "by_quantity": ["band gap: r²SCAN+rVV10's gap plus its shift to 300 K, by r²SCAN's harmonic phonons, and in part a learned potential's expansion of a structure that it relaxed and DFT didn't", "slope of the gap with temperature, zero-point shift of the gap: r²SCAN's harmonic phonons, and in part a learned potential's expansion of a structure that it relaxed and DFT didn't"], "in_general": "Second-order perturbation theory (Allen, Heine and Cardona, non-adiabatic) shifts the ground state's band edges by PBEsol's or r²SCAN's harmonic phonons, corrected for long polar waves. Thermal expansion comes from a learned potential, which relaxes the crystal itself, and its effect from the ground state's method. Anharmonicity, spin–orbit coupling and excitons are omitted. PBE's zero-point shifts mostly lie within 25% of measured ones (Miglio and others, 2020), and slopes are usually too gentle. A run that names no functional takes r²SCAN where the tool allows that for the crystal, and otherwise PBEsol. In our tests on 15 crystals, r²SCAN's zero-point shifts were 40% over measured ones at the median. PBEsol's shifts are ABINIT's or Quantum ESPRESSO 7.5's, with our own pseudopotentials. r²SCAN's are VASP's, from displaced supercells. Our scripts join the sums and work out α, the expansion, supercells' force constants and, outside ABINIT, the longest waves."}, "caution": "Some of these results are doubtful; see the notes after them.", "values": {"zero-point_shift_of_the_gap_with_r²SCAN's_phonons_in_meV": -52, "shift_of_the_gap_at_300_K_from_the_static_crystal's_with_r²SCAN's_phonons_in_meV": 52, "change_of_the_gap_with_temperature_near_300_K_with_r²SCAN's_phonons_in_meV/K": 0.213, "change_of_the_gap_with_temperature_near_300_K_at_a_fixed_lattice_with_r²SCAN's_phonons_in_meV/K": -0.402, "zero-point_shift_of_the_gap_at_a_fixed_lattice_with_r²SCAN's_phonons_in_meV": -76, "shift_of_the_gap_at_300_K_at_a_fixed_lattice_with_r²SCAN's_phonons_in_meV": -166, "band_gap_at_300_K_with_r²SCAN's_phonons_in_eV": 0.61, "Fröhlich_coupling_α_of_the_more_strongly_coupled_carrier_with_r²SCAN's_phonons": 0.9}, "structure": {"cell": {"a": 7.342, "c": 10.799}, "sites": [["Cs", "4d", 0, 0.5, 0.25], ["Au", "2a", 0, 0, 0], ["Au", "2b", 0, 0, 0.5], ["Cl", "4e", 0, 0, 0.2143], ["Cl", "8h", 0.2744, 0.2744, 0]], "relaxed_in": "r²SCAN+rVV10", "starting_structure": "a measured one from the Crystallography Open Database"}, "notes_on_the_results": {"notes": ["The gap with temperature, by the non-adiabatic theory of Allen, Heine and Cardona in VASP, with r²SCAN's electrons and harmonic phonons in the ground state's own cell. Between the ground state's band edges this calculation has a gap of 0.56 eV.", "At a fixed lattice, zero-point motion moves the valence edge (at a point near k = (0.4, 0, 0)) by +25 meV and the conduction edge (at a point near k = (0.5, 0, 0)) by −51, and so the gap by −76. At 300 K these are +43, −123 and −166 meV.", "For comparison, the long-range field of polar phonons alone would bind a hole by 8 meV (α = 0.8, with ⟨√m⟩² = 0.27 electron masses), and an electron by 10 meV (α = 0.91, with ⟨√m⟩² = 0.27 electron masses). That is Fröhlich's αħω, with ε∞ = 9.7, ε₀ = 13.5 and a mean polar phonon of 10 meV. The Born charges and ε∞ are by perturbation theory in our DFT code, with r²SCAN.", "The phonons' mean energy is 16 meV. The atoms' root mean square displacements along one axis at 0 and 300 K are, in pm: Cl 6.5 and 16.0; Cs 5.3 and 17.2; Au 3.8 and 12.1.", "The thermal expansion is by the quasi-harmonic approximation to first order, in the learned potential PET-OMAD, on a structure that the potential relaxed and DFT didn't. Put on the ground state's own cell, it changes the volume by +0.43% at 0 K and +4.05% at 300 K, by which temperature it has changed a by +1.38% and c by +1.24%. In r²SCAN+rVV10 that moves the gap by +24 and +218 meV, with a slope of +0.615 meV/K near 300 K. A second learned potential, PET-MAD, gives its own expansion, likewise of a structure that it relaxed, by which the gap in r²SCAN+rVV10 moves by +28 and +179 meV, with a slope of +0.528 meV/K. Such potentials' expansions are typically 10 to 20% off measurement, and they often err on which axis expands more.", "In all, the gap lies −52 meV from the static crystal's at 0 K, and +52 meV at 300 K. Near 300 K it changes by +0.213 meV/K: −0.402 by vibrations and +0.615 by expansion. With r²SCAN+rVV10's static gap of 0.55 eV, that leaves 0.61 eV at 300 K.", "The phonons were calculated in one supercell, of 80 atoms and with one wave vector for its electrons, and interpolated to a mesh of 10×10×10, with a correction for longer polar waves. Halving that mesh moves the shifts at 0 and 300 K by 52 and 48 meV, and the slope by 0.03 meV/K, so they are rough. The conduction edge's shift was taken 0.09 Å⁻¹ from it, at the nearest point that the sums' meshes hold, which makes it less sure. Spin–orbit coupling is left out, which with Au can change an edge and its shift."], "on_the_method": {"caveats": ["The phonons were calculated in one supercell, of 80 atoms and with one wave vector for its electrons, and interpolated to a mesh of 10×10×10, with a correction for longer polar waves. Halving that mesh moves the shifts at 0 and 300 K by 52 and 48 meV, and the slope by 0.03 meV/K, so they are rough.", "A second learned potential, PET-MAD, gives its own expansion, likewise of a structure that it relaxed, by which the gap in r²SCAN+rVV10 moves by +28 and +179 meV, with a slope of +0.528 meV/K. Such potentials' expansions are typically 10 to 20% off measurement, and they often err on which axis expands more."]}}, "run_times": {"this_calculation": ["Our DFT code, r²SCAN single point (10 atoms, 5×5×5 k-mesh): 10 s on 4 vCPUs (Intel Xeon).", "Our DFT code, r²SCAN DFPT permittivity and Born charges with their ground state (10 atoms, 5×5×5 k-mesh, 14×14×14 k-mesh for the density and further k-points of its own for the field's response): 47 s on 16 vCPUs (AMD EPYC).", "The learned potential PET-OMAD, relaxation, and quasi-harmonic phonons in supercells (10-atom unit cell): 47 s on 4 vCPUs (Intel Xeon).", "Our DFT code, r²SCAN+rVV10 single point, 7 runs (10 atoms, 5×5×5 k-mesh): 10 to 27 s each on 4 vCPUs (Intel Xeon), summing to 2.0 min.", "Our DFT code, r²SCAN+rVV10 single point with band energies, 7 runs (10 atoms, bands at 34 k-points): from 13 s (3×3×3 k-mesh) to 35 s (75 k-points) on 4 vCPUs (Intel Xeon), summing to 2.4 min.", "The learned potential PET-MAD, relaxation, and quasi-harmonic phonons in supercells (10-atom unit cell): 58 s on 4 vCPUs (Intel Xeon)."]}}